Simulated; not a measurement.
{"what": "the O 1s and Si 2p XPS lines at a defect", "defect": "interstitial H", "place": "2.3 Å into the amorphous SiO₂ from interface 2, amorphous HfO₂ over amorphous SiO₂", "stack": "amorphous HfO₂ on amorphous SiO₂", "series": ["XPS lines: interstitial H in a stack of amorphous HfO₂ on amorphous SiO₂, by its depth at interface 2, amorphous HfO₂ over amorphous SiO₂"], "model": "The clean cell has 225 atoms and is 11.0 × 11.0 Å in the plane. It repeats 12 Å of amorphous HfO₂ and 12 Å of amorphous SiO₂, with no vacuum. The periodic stack has 12 Å of amorphous HfO₂ and 12 Å of amorphous SiO₂, with two abrupt interfaces and no hydrogen. Both glasses were melted and quenched together, with walls to keep their cations from mixing, on the learned potential NEP89, and then annealed on the learned potential PET-MAD, while a restraint kept the layers from polarising along the normal. This one was chosen from 12 that r²SCAN relaxed, by their energies, gaps, built-in fields and odd coordinations. r²SCAN aged it by keeping whichever of 441 local disturbances lowered it, and relaxed its atoms and its period at a fixed area. It is one model of many possible local structures.", "method": "XPS binding energies by ΔSCF in VASP 6.6.1, with plane waves to 420 eV and PAW potentials, in the screened hybrid HSE06, the meta-GGA r²SCAN and the GGA PBEsol, each self-consistent. A binding energy is the total energy with one core electron taken from one atom, less the ground state's, with the atoms held. The valence electrons relax about the hole. The hole is spherical and has no spin, and the other core electrons are frozen, so there are no multiplets, spin–orbit splittings, satellites or widths. The structures were relaxed beforehand in our DFT code's HSE06. The runs have the one k-point (¼, ¼, ¼). The electron leaves the cell, and the hole's periodic images are removed by this study's own solution of Komsa and Pasquarello's model, with the layers' calculated optical permittivities. That leaves a lone hole at its nearest interface, with the thick layer on each side going on for ever, and with any layer of under 8.5 Å between them as it is. No layer has free carriers. The defect has the lowest form that a search found near its site, from starts that were built by rule or proposed by learned potentials. It's named as it was built, and its bonds show what it became. Only a few of the added and near atoms have a hole. Most near ones were picked for a bond to an added atom or for the largest change of their potential in our DFT code, so they aren't typical. Each charge has the spin that a search for lower electronic states found in our DFT code, and keeps it with the hole. Of the charges that stayed at the defect, those given are up to three that HSE06 has lowest as the Fermi level crosses the gap of amorphous HfO₂, with the one at its top, and the neutral one of a bare O vacancy. None under −4 was tried, and those over +4 only for some impurities and added protons. The defect's own images are removed by that model too, with static permittivities, and its cell is lined up with the clean stack at the far atoms. The PAW files are H, Hf_sv_GW, O and Si_GW. VASP's warning from BRMIX comes once, as a charged cell's run starts from neutral atoms' densities, and is harmless there. Where mixing didn't settle, a run went on by direct minimisation, and any error from FEXCP is that first try's.", "known_errors": "Against measurements, this study's HSE06 values (r²SCAN's at metals) were off on average by 0.32 eV (28.4%) in 55 shifts of atoms at interfaces or defects (with the right sign in 50 of the 51 of 0.3 eV or more), 0.33 eV (12.1%) in 16 shifts between layers (with the right sign in 16 of the 16 of 0.3 eV or more) and 0.42 eV (42% of a typical shift of 1 eV) in 38 lines counted from another element's or from a metal's Fermi level. Our marks are 25% with nine right signs in ten for each of the first two groups, and 0.5 eV for the third. By those, the first misses. Without GeO₂'s values, whose miss led us to change Ge's PAW file, the first group was 0.29 eV (26.6%) off, and the first misses. 49 more measured values have no calculated one. A measured peak's assignment to a bonding is itself often inferred, and some were measured on another shell, as Ga's and Ge's 3d. Of the shifts in the first two groups, O's 12 were 0.50 eV (32.1%) off; Si's 36 were 0.20 eV (10.8%) off. As a test of the frozen core, HSE06's shifts between gas molecules were set against all-electron ΔSCF in PySCF: O 1s was, on average over 15 shifts, 0.02 eV (1%) off; Si 2p was, on average over 5 shifts, 0.26 eV (12%) too large. In r²SCAN, a cell of twice the area moved six shifts in three clean stacks by up to 0.04 eV (4% of a shift of 1 eV), and a 4 × 4 mesh of k-points by up to 0.01. A shift between two layers includes this model's interface dipole. Its error can only be judged from the band offsets, which have the functional's own error too. In our DFT code's HSE06 its barrier for holes from amorphous HfO₂ into amorphous SiO₂, as a mean over its interfaces, is 0.37 eV (36%) under the median of 2 laboratories' measurements. Over this study's defects the size checks average 0.02, 0.03 and 0.07 eV at charges 0, ±1 and ±2 (about 9, 3 and 6% of the initial-state changes), though far-reaching forms have none. At ±3 and ±4, where few have one, the correction for the defect's images averages 0.4 eV (25%). No higher charge has one, so those are the least sure. ", "conventions": "A shift is positive where the binding energy is higher, and counts from a layer's mean line in the clean stack: O 1s from that of the amorphous HfO₂ and Si 2p from that of the amorphous SiO₂. A mean line is that of the layer's regular inner atoms, with their mean initial state and the mean screening of up to three of them. A shift's initial-state part is that of the core's Kohn–Sham level in the ground state, and its final-state part is the rest, which comes from how the hole is screened. Each binding energy is calculated as a difference from the same line in a gas, and put on an absolute scale by the measured O 1s at 539.9 eV in H₂O (as given in Huang, J. Chem. Theory Comput., 20, 7990, 2024) and Si 2p at 107.3 eV in SiH₄ (as given in Ozaki, arXiv:1607.05544, 2016). A shift uses no measured value. The valence edge of amorphous HfO₂ is its bulk's, at the layer's middle in the clean stack, in each functional's own bands, and a crystal's includes spin–orbit coupling. Its distance from this cell's last filled level is our DFT code's, with r²SCAN's for PBEsol. A measurement from the Fermi level is higher by that level's height over the edge. An IAO charge is an atom's charge in our DFT code's intrinsic atomic orbitals, in HSE06, without the hole. Atoms keep their numbers in the clean stack. A depth counts from the plane that divides two layers, which an interface's own atoms can lie on either side of. Interface 1 is amorphous HfO₂ under amorphous SiO₂. Interface 2 is amorphous HfO₂ over amorphous SiO₂. Added atoms follow the last. A change is an atom's binding energy with the defect, less its own in the clean stack. Places in Å count from the defect's centre, with z across the layers. A size check is what a cell of twice the area, relaxed again, would add to a line's initial-state part, going by the potential at that atom in our DFT code's HSE06. The values don't include it.", "mean_lines_of_the_clean_stack": [{"line": "O 1s", "layer": "amorphous HfO₂", "inner_atoms": 38, "of_which_a_hole_counts_in_the_mean": 3, "shift_eV": "the zero", "O 1s binding energy from the valence edge of amorphous HfO₂, eV": {"HSE06": 527.54, "r²SCAN": 528.27, "PBEsol": 528.68}, "standard_deviation_of_their_initial_state_shifts_in_PBEsol_eV": 0.28, "slope_of_the_layer's_initial_state_shifts_along_z_in_PBEsol_eV_per_nm": -0.24, "part of the line that is screening by the other layers, in the continuum model, eV": 0.06}, {"line": "Si 2p", "layer": "amorphous SiO₂", "inner_atoms": 16, "of_which_a_hole_counts_in_the_mean": 3, "shift_eV": "the zero", "Si 2p binding energy from the valence edge of amorphous HfO₂, eV": {"HSE06": 100.16, "r²SCAN": 100.88, "PBEsol": 100.97}, "standard_deviation_of_their_initial_state_shifts_in_PBEsol_eV": 0.2, "slope_of_the_layer's_initial_state_shifts_along_z_in_PBEsol_eV_per_nm": -0.17, "part of the line that is screening by the other layers, in the continuum model, eV": -0.11}, {"line": "O 1s", "layer": "amorphous SiO₂", "inner_atoms": 34, "of_which_a_hole_counts_in_the_mean": 3, "shift_eV": {"HSE06": 1.75, "r²SCAN": 1.81, "PBEsol": 1.71}, "O 1s binding energy from the valence edge of amorphous HfO₂, eV": {"HSE06": 529.28, "r²SCAN": 530.08, "PBEsol": 530.39}, "standard_deviation_of_their_initial_state_shifts_in_PBEsol_eV": 0.18, "slope_of_the_layer's_initial_state_shifts_along_z_in_PBEsol_eV_per_nm": -0.17, "part of the line that is screening by the other layers, in the continuum model, eV": -0.1}], "the_same_atoms_in_the_clean_stack": [{"atom": "O75", "place": "0.5 Å into the amorphous SiO₂ from interface 2", "bonds_angstrom": {"Si132": 1.589, "Hf28": 2.028}, "bond_angles_degrees": [132], "iao_charge": -0.89, "O 1s shift, eV": {"HSE06": 0.11, "r²SCAN": 0.16, "PBEsol": 0.09}, "parts_of_PBEsol's_shift_eV": {"initial_state": -0.66, "final_state": 0.75}}, {"atom": "Si150", "place": "0.8 Å into the amorphous SiO₂ from interface 2", "bonds_angstrom": {"O216": 1.588, "O96": 1.592, "O208": 1.624, "O62": 1.712}, "iao_charge": 1.74, "Si 2p shift, eV": {"HSE06": -0.38, "r²SCAN": -0.41, "PBEsol": -0.42}, "parts_of_PBEsol's_shift_eV": {"initial_state": -0.01, "final_state": -0.41}}, {"atom": "O62", "place": "1.4 Å into the amorphous SiO₂ from interface 2", "bonds_angstrom": {"Si132": 1.7, "Si150": 1.712, "Hf21": 2.329}, "bond_angles_degrees": [90, 122, 125], "iao_charge": -0.88, "O 1s shift, eV": {"HSE06": 2.16, "r²SCAN": 2.19, "PBEsol": 2.04}, "parts_of_PBEsol's_shift_eV": {"initial_state": 1.1, "final_state": 0.94}}], "with_the_defect": [{"charge": "+1", "net_spin_moment_mu_B": 0, "Fermi levels at which our DFT code's HSE06 has it lowest of the charges that stayed at the defect, in eV over the valence edge of amorphous HfO₂ where that layer comes nearest, in a gap of 5.55 eV": [0.0, 3.73], "place": "0.9 Å into the amorphous SiO₂ from interface 2", "new_bonds_angstrom": {"O75–H226": 0.98}, "atoms_with_a_hole": [{"atom": "O75", "which": "bonded to the added H", "place": "0.7 Å into the amorphous SiO₂ from interface 2", "bonds_angstrom": {"H226": 0.983, "Si132": 1.664, "Hf28": 2.354}, "bond_angles_degrees": [110, 119, 127], "iao_charge": -0.81, "O 1s shift, eV": {"HSE06": 3.1, "r²SCAN": 3.12, "PBEsol": 2.86}, "parts_of_PBEsol's_shift_eV": {"initial_state": 1.48, "final_state": 1.38}, "change_eV": {"HSE06": 3.0, "r²SCAN": 2.96, "PBEsol": 2.77}, "parts_of_PBEsol's_change_eV": {"initial_state": 2.14, "final_state": 0.63}, "size_check_eV": 0.03}, {"atom": "Si150", "which": "4.2 Å from the defect's centre", "place": "0.9 Å into the amorphous SiO₂ from interface 2", "bonds_angstrom": {"O216": 1.579, "O96": 1.589, "O208": 1.62, "O62": 1.717}, "iao_charge": 1.75, "Si 2p shift, eV": {"HSE06": -0.06, "r²SCAN": -0.1, "PBEsol": -0.13}, "parts_of_PBEsol's_shift_eV": {"initial_state": 0.26, "final_state": -0.39}, "change_eV": {"HSE06": 0.32, "r²SCAN": 0.31, "PBEsol": 0.28}, "parts_of_PBEsol's_change_eV": {"initial_state": 0.27, "final_state": 0.01}, "size_check_eV": 0.05}, {"atom": "O62", "which": "3.5 Å from the defect's centre", "place": "1.5 Å into the amorphous SiO₂ from interface 2", "bonds_angstrom": {"Si132": 1.651, "Si150": 1.717, "Hf21": 2.401}, "bond_angles_degrees": [89, 122, 129], "iao_charge": -0.88, "O 1s shift, eV": {"HSE06": 2.81, "r²SCAN": 2.82, "PBEsol": 2.64}, "parts_of_PBEsol's_shift_eV": {"initial_state": 1.59, "final_state": 1.05}, "change_eV": {"HSE06": 0.65, "r²SCAN": 0.63, "PBEsol": 0.6}, "parts_of_PBEsol's_change_eV": {"initial_state": 0.5, "final_state": 0.1}, "size_check_eV": 0.03}], "near_atoms_angstrom": {"H226": [0.0, 0.0, 0.0], "O75": [0.79, -0.56, 0.17], "O205": [-1.11, 1.24, -0.4], "Si132": [1.91, -0.36, -1.05], "Si145": [-1.72, 1.64, 1.1], "O178": [-0.37, 2.05, 1.94], "O183": [-0.66, -0.58, 2.72], "O118": [2.45, 1.16, -1.0], "O199": [1.32, -0.82, -2.45], "Hf28": [1.2, -1.34, 2.35], "Si141": [-1.28, 2.06, -1.85], "O213": [-2.12, -2.42, 0.29], "O54": [-2.69, 0.52, 1.81], "O57": [-1.19, -1.0, -3.05], "O62": [3.08, -1.45, -0.62], "O190": [0.04, 2.05, -2.8], "O115": [2.96, -0.44, 2.01], "Si150": [2.92, -3.04, 0.0]}, "PBEsol's initial-state changes of the near atoms' lines, with no hole, eV": {"O75 1s": 2.14, "O205 1s": 0.87, "Si132 2p": 0.91, "Si145 2p": 0.37, "O178 1s": 0.26, "O183 1s": 0.31, "O118 1s": 0.55, "O199 1s": 0.59, "Hf28 4f": 0.48, "Si141 2p": 0.52, "O213 1s": 0.27, "O54 1s": 0.21, "O57 1s": 0.4, "O62 1s": 0.5, "O190 1s": 0.39, "O115 1s": 0.28}}, {"charge": "−1", "net_spin_moment_mu_B": 0, "Fermi levels at which our DFT code's HSE06 has it lowest of the charges that stayed at the defect, in eV over the valence edge of amorphous HfO₂ where that layer comes nearest, in a gap of 5.55 eV": [3.74, 5.55], "place": "2.3 Å into the amorphous SiO₂ from interface 2", "new_bonds_angstrom": {"Hf39–O105": 2.63, "Si150–H226": 1.46}, "broken_bonds_angstrom": {"Hf28–O89": 3.12, "O62–Si150": 2.73}, "atoms_with_a_hole": [{"atom": "O75", "which": "3.3 Å from the defect's centre", "place": "0.7 Å into the amorphous SiO₂ from interface 2", "bonds_angstrom": {"Si132": 1.607, "Hf28": 1.988}, "bond_angles_degrees": [133], "iao_charge": -0.87, "O 1s shift, eV": {"HSE06": -0.4, "r²SCAN": -0.32, "PBEsol": -0.36}, "parts_of_PBEsol's_shift_eV": {"initial_state": -1.09, "final_state": 0.73}, "change_eV": {"HSE06": -0.5, "r²SCAN": -0.48, "PBEsol": -0.45}, "parts_of_PBEsol's_change_eV": {"initial_state": -0.43, "final_state": -0.02}}, {"atom": "Si150", "which": "bonded to the added H", "place": "1.0 Å into the amorphous SiO₂ from interface 2", "bonds_angstrom": {"H226": 1.455, "O216": 1.603, "O96": 1.631, "O208": 1.644}, "iao_charge": 1.49, "Si 2p shift, eV": {"HSE06": -1.78, "r²SCAN": -1.79, "PBEsol": -1.71}, "parts_of_PBEsol's_shift_eV": {"initial_state": -1.26, "final_state": -0.45}, "change_eV": {"HSE06": -1.4, "r²SCAN": -1.37, "PBEsol": -1.29}, "parts_of_PBEsol's_change_eV": {"initial_state": -1.24, "final_state": -0.05}}, {"atom": "O62", "which": "2.4 Å from the defect's centre", "place": "1.5 Å into the amorphous SiO₂ from interface 2", "bonds_angstrom": {"Si132": 1.625, "Hf21": 1.97}, "bond_angles_degrees": [132], "iao_charge": -0.85, "O 1s shift, eV": {"HSE06": -0.18, "r²SCAN": -0.13, "PBEsol": -0.14}, "parts_of_PBEsol's_shift_eV": {"initial_state": -0.87, "final_state": 0.73}, "change_eV": {"HSE06": -2.34, "r²SCAN": -2.31, "PBEsol": -2.18}, "parts_of_PBEsol's_change_eV": {"initial_state": -1.96, "final_state": -0.22}}], "near_atoms_angstrom": {"H226": [0.0, 0.0, 0.0], "Si150": [0.32, -0.59, 1.29], "O62": [0.85, 2.04, 0.84], "O96": [-0.1, -2.16, 1.12], "O208": [1.88, -0.32, 1.74], "O158": [-0.01, -1.32, -2.24], "O216": [-0.48, -0.06, 2.58], "O199": [-1.15, 2.24, -0.95], "O159": [-2.24, -0.14, -1.67], "Si132": [-0.6, 2.71, 0.51], "Si135": [-1.57, -1.56, -2.04], "O87": [2.41, -0.47, -1.87], "Si127": [-1.65, -2.56, 0.74], "Si133": [-2.23, 1.46, -1.86], "O75": [-1.66, 2.3, 1.64], "O169": [-2.71, -1.46, 1.24], "O117": [-1.79, -2.66, -0.87]}, "PBEsol's initial-state changes of the near atoms' lines, with no hole, eV": {"Si150 2p": -1.24, "O62 1s": -1.96, "O96 1s": -0.8, "O208 1s": -0.59, "O158 1s": -0.15, "O216 1s": -0.41, "O199 1s": -0.48, "O159 1s": -0.24, "Si132 2p": -0.86, "Si135 2p": -0.13, "O87 1s": -0.23, "Si127 2p": -0.38, "Si133 2p": -0.27, "O75 1s": -0.43, "O169 1s": -0.18, "O117 1s": -0.14}}], "agreement_of_the_functionals_on_the_changes": {"margin": 0.1, "all methods": {"on_each_atom's_sign": {"agree": 6, "disagree": 0}, "on_each_pair's_order": {"agree": 15, "disagree": 0}}, "r²SCAN against HSE06": {"on_each_atom's_sign": {"agree": 6, "disagree": 0}, "on_each_pair's_order": {"agree": 15, "disagree": 0}, "mean_difference": 0.00167, "mean_absolute_difference_as_percent_of_the_mean_size": 1.8, "mean_absolute_difference_in_changes_between_atoms_as_percent_of_their_mean_size": 1.6}, "PBEsol against HSE06": {"on_each_atom's_sign": {"agree": 6, "disagree": 0}, "on_each_pair's_order": {"agree": 15, "disagree": 0}, "mean_difference": 0.0, "mean_absolute_difference_as_percent_of_the_mean_size": 7.8, "mean_absolute_difference_in_changes_between_atoms_as_percent_of_their_mean_size": 7.5}}, "median minutes for one hole on 32 CPUs, with each functional starting from the last one's orbitals": {"PBEsol": 4.8, "r²SCAN": 5.1, "HSE06": 28.1}, "run_times": ["single points of the ground state in VASP, in PBEsol, then r²SCAN, then HSE06, 3 runs (225 to 226 atoms): 2,423 to 3,159 s each on 32 vCPUs (AMD EPYC, Intel Xeon).", "single points with a core hole in VASP, in PBEsol, then r²SCAN, then HSE06, 18 runs (225 to 226 atoms): 1,719 to 3,294 s each on 32 vCPUs (AMD EPYC, Intel Xeon)."]}